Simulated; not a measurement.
{"formula": "CeZnB5O10", "space_group": "P2_1/c", "property": "effective masses", "method": {"name": "r²SCAN+U without spin–orbit coupling or phonons, as the bare bands' conductivity masses, averaged over each edge's carriers at 300 K", "program": "The DFT code and BoltzTraP2 26.3.1"}, "notes": ["A carrier's mass is the harmonic mean over directions.", "The distance to the next band is the least at one k-point, among the states within 0.1 eV of the edge.", "A density-of-states mass is that of one band with both spins which would hold as many carriers.", "The moments are held in their order, which a real crystal may have lost at 300 K. Another order, even of nearly the same energy, can halve or double a heavy mass.", "Values are capped at 50 mₑ. A heavier mass is only rough, and the interpolation's noise can make it far too light.", "These masses can depend strongly on the U, and with the same U two codes differed by a quarter in one of our tests. Real carriers in such a crystal may hop as small polarons, which are left out.", "Coordinates of k are in the reciprocal axes of the conventional cell.", "The remaining notes are on the crystal's structure and ground state.", "In our tests on UO₂, CeO₂ and CeF₃, the gap in r²SCAN+U was about 1 to 3 eV too narrow (against the measured gaps in Chen and Kaltsoyannis, J. Phys. Chem. C 126, 11426, 2022; Lukens et al., Chemical Science, 2023; and Itoh et al., Journal of Luminescence, 2009).", "r²SCAN+U can choose the wrong magnetic order, or give one to a crystal that really has none."], "caution": "Some of these results are doubtful; see the notes after them.", "values": {"electron_mass_mₑ": 40, "electron_masses_by_direction_mₑ": {"along b": 14, "at 16° from the normal to the ab plane": "over 50", "at 16° from a": "over 50"}, "electron_density_of_states_mass_mₑ": 17, "effective_density_of_conduction_states_at_300_K_per_cm3": 1.8e+21, "conduction_bottom_at": "zone-boundary point k = (0.5, 0, 0)", "distance_to_the_next_conduction_band_of_its_spin_eV": 0.0, "distance_to_the_conduction_bottom_of_the_other_spin_eV": 0.85, "hole_mass_mₑ": "over 50", "hole_masses_by_direction_mₑ": {"along b": "over 50", "along c": "over 50", "normal to the bc plane": "over 50"}, "hole_density_of_states_mass_mₑ": 24, "effective_density_of_valence_states_at_300_K_per_cm3": 2.9e+21, "valence_top_at": "Γ", "distance_to_the_next_valence_band_of_its_spin_eV": 0.0, "distance_to_the_valence_top_of_the_other_spin_eV": 2.58}, "structure": {"cell": {"a": 8.764, "b": 7.61, "c": 12.615, "beta": 131.31}, "sites": [["Ce", "4e", 0.0538, 0.1847, 0.2371], ["Zn", "4e", 0.4872, 0.5874, 0.8779], ["B", "4e", 0.095, 0.6728, 0.6097], ["B", "4e", 0.156, 0.5961, 0.0049], ["B", "4e", 0.2694, 0.0337, 0.0522], ["B", "4e", 0.3543, 0.5821, 0.2661], ["B", "4e", 0.4876, 0.1852, 0.9155], ["O", "4e", 0.0292, 0.7219, 0.9895], ["O", "4e", 0.0851, 0.1073, 0.9151], ["O", "4e", 0.118, 0.5411, 0.8882], ["O", "4e", 0.2125, 0.718, 0.2387], ["O", "4e", 0.23, 0.5237, 0.6443], ["O", "4e", 0.3188, 0.6258, 0.5089], ["O", "4e", 0.3203, 0.5374, 0.1365], ["O", "4e", 0.3259, 0.0818, 0.8122], ["O", "4e", 0.4365, 0.1529, 0.4324], ["O", "4e", 0.4413, 0.1536, 0.1281]], "relaxed_in": "r²SCAN+U (U = 1 eV on Ce)", "starting_structure": "a measured one from the Crystallography Open Database"}, "ground_state": {"method": "r²SCAN+U", "program": "dft", "energy_above_hull_meV_per_atom": 0, "magnetic_order": "ferromagnetic", "kind_of_order_is_decided_in_this_method": false}, "notes_on_the_results": {"notes": ["The conduction band comes within 0.02 eV of its bottom at Γ too.", "Electrons, whose edge lies at the zone-boundary point k = (0.5, 0, 0): 13.8 mₑ along b, 1100 at 16° from the normal to the ab plane and 1700 at 16° from a, with a harmonic mean of 40.5. Their band comes within 0.02 eV of that edge at Γ, where the gap counts as direct. Their density-of-states mass, that of one band with both spins which would hold as many carriers as all their valleys do, is 17.1 mₑ. At the edge's own wavevector, the next band of its spin lies 0.01 eV higher. Among the states within 0.1 eV of the edge, that vertical distance falls to zero. The other spin's edge lies about 0.85 eV higher.", "Holes, whose edge lies at Γ: 170 mₑ along b, 390 along c and 10000 normal to the bc plane, with a harmonic mean of 350. Their density-of-states mass, that of one band with both spins which would hold as many carriers as all their valleys do, is 23.8 mₑ. At the edge's own wavevector, the next band of its spin lies 0.02 eV lower. Among the states within 0.1 eV of the edge, that vertical distance falls to zero. The other spin's edge lies about 2.58 eV lower.", "HSE06 puts the valence top at zone-boundary point k = (0.5, 0, 0), so the holes' masses may differ from these.", "The gap of these bands, 1.95 eV, is well under HSE06's, 4.70, so their edges may be other states than the real ones, or have other shapes.", "The conduction band may be cerium's 4f, which r²SCAN misplaces.", "A check of the slopes at some points suggests that the interpolation makes the holes about 9% too heavy.", "The remaining notes are on the crystal's structure and ground state.", "The magnetic order is undecided, since the lowest states are too close to rank with confidence."], "on_the_method": {"known_error": "We have no test on magnets or on bands as narrow as its electrons' and holes', whose masses depend strongly on the functional and the U, and whose real carriers often hop as small polarons."}}, "run_times": {"this_property": ["r²SCAN+U single point with band energies, 5 runs (68 atoms, 75 k-points, spin-polarised): from 3.7 min (bands at 2 k-points) to 13 min (bands at 320 k-points) on 16 vCPUs (AMD EPYC), summing to 38 min.", "BoltzTraP2, band interpolation and Boltzmann transport (68 atoms, 16 bands, 86 irreducible k-points): 4 s on 4 vCPUs (Intel Xeon).", "Together these used 10 vCPU-hours."]}}